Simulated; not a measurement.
{"formula": "KCuP2S5", "space_group": "P2_1/c", "property": "relaxed structure and formation energy", "method": {"name": "r²SCAN", "program": "dft", "known_error": "On compounds other than oxides and halides in our tests, it missed measured formation enthalpies by 0.06 eV per atom and volumes by 1.6% on average. Its competing phases and elements may have used any of our builds. Put on one zero, their energies agreed within 0.13 meV per atom in nine of ten, but about one magnetic run in fifty ended in another state."}, "notes": ["A learned potential took the relaxation's first steps, and DFT finished it. No distortion of lower symmetry was looked for, except any that an order of spins or orbitals brings, so the crystal may be unstable against one.", "The hull is built from a list of measured and predicted phases of these elements, in the same method. Most of those were relaxed by a learned potential and then loosely by DFT, which in a few left the potential's cell as it was.", "In our tests the cohesive energies of 22 transition metals missed by 0.4 eV per atom on average, and a compound carries its elements' errors in proportion.", "A label such as P1 counts that element's sites, in the structure's order.", "The formation energy is relative to bcc K, fcc Cu, black P (measured enthalpies usually start from red P or else from white P, which lies higher) and orthorhombic S₈.", "Our list of phases has no other structure of this formula, so none was compared.", "r²SCAN puts Cu's and Ag's filled d levels too high, so such a compound's gap is typically 0.6 to 1.1 eV too narrow, and can close."], "structure": {"cell": {"a": 10.251, "b": 7.499, "c": 12.71, "beta": 120.96}, "sites": [["K", "4e", 0.1226, 0.1375, 0.2242], ["Cu", "4e", 0.3587, 0.6742, 0.1726], ["P", "4e", 0.312, 0.6641, 0.4227], ["P", "4e", 0.3312, 0.0667, 0.0423], ["S", "4e", 0.1282, 0.1763, 0.9684], ["S", "4e", 0.2043, 0.5895, 0.2478], ["S", "4e", 0.2185, 0.6372, 0.9668], ["S", "4e", 0.4326, 0.5205, 0.7177], ["S", "4e", 0.46, 0.2462, 0.5064]], "relaxed_in": "r²SCAN", "before_relaxation": {"source": "a guess, made by putting other elements into another crystal's structure, and relaxing or resizing it with learned potentials", "space_group": "P2_1/c", "cell": {"a": 10.311, "b": 7.471, "c": 12.718, "beta": 121.2}, "sites": [["K", "4e", 0.1207, 0.1385, 0.2205], ["Cu", "4e", 0.3601, 0.6644, 0.1748], ["P", "4e", 0.3131, 0.6661, 0.4229], ["P", "4e", 0.33, 0.0665, 0.0407], ["S", "4e", 0.1273, 0.1764, 0.9645], ["S", "4e", 0.2006, 0.5933, 0.2469], ["S", "4e", 0.2203, 0.634, 0.9669], ["S", "4e", 0.4287, 0.5202, 0.7165], ["S", "4e", 0.4595, 0.2457, 0.5061]]}}, "values": {"formation_energy_eV_per_atom": -0.604, "energy_above_hull_meV_per_atom": 0, "cohesive_energy_eV_per_atom": 3.52, "band_gap_eV": 2.15, "gap_is_direct": false, "least_direct_gap_eV": 2.17, "density_g_per_cm3": 2.58, "volume_Å3_per_atom": 23.27, "magnetic_order": "none", "dimensions_of_bonding": 3, "is_polar": false, "nearest_neighbours_Å": {"P–S": 1.97, "Cu–S": 2.26, "K–S": 3.3}, "neighbours": {"K": "9 S at 3.30 to 3.57 Å [1 more S at 4.17 Å]", "Cu": "4 S at 2.26 to 2.39 Å [CuS₄ tetrahedron, angles 101 to 117°]", "P1 and P2": "3 S at 1.97 to 2.14 Å and 1 P at 2.24 Å", "S1": "1 P at 1.97 Å and 3 K (1 at 3.30, 1 at 3.38 and 1 at 3.41 Å)", "S2 and S3": "1 P at 1.99 to 2.00 Å, 1 Cu at 2.26 to 2.32 Å (P–S–Cu 97 to 106°) and 2 K at 3.41 to 3.57 Å", "S4": "1 P at 2.02 Å, 2 Cu at 2.36 and 2.39 Å and 1 K at 3.43 Å", "S5": "2 P at 2.13 and 2.14 Å (111° apart) and 1 K at 3.57 Å"}, "shortest_distances_of_other_pairs_Å": {"K–P": 3.85}, "lowest_mixture_of_other_formulas": [{"formula": "K2CuP3S9", "space_group": "P2_1/c", "share_of_atoms": 0.824, "formation_energy_eV_per_atom": -0.654, "structure_is_from": "the Materials Project"}, {"formula": "Cu3PS4", "space_group": "Pmn2_1", "share_of_atoms": 0.117, "formation_energy_eV_per_atom": -0.372, "structure_is_from": "the Materials Project"}, {"formula": "Cu2P7", "space_group": "C2/m", "share_of_atoms": 0.054, "formation_energy_eV_per_atom": -0.154, "structure_is_from": "the Materials Project"}, {"formula": "K3CuP2S7", "space_group": "P2_1/c", "share_of_atoms": 0.006, "formation_energy_eV_per_atom": -0.893, "structure_is_from": "the Materials Project"}], "energy_above_that_mixture_meV_per_atom": -9}, "notes_on_the_results": {"notes": ["Its formula gives only the ratio of its atoms. Judged by their distances, some form P4S10 groups.", "Through its 4 S, Cu shares corners with 2 Cu (Cu–S–Cu 144°) and 4 P. Through its 3 S, each P shares corners with 2 Cu and 1 P (P–S–P 111°). That count leaves out K.", "The relaxed crystal is itself among the listed phases, one built by analogy with a form of KCuP₂Se₅.", "No moments survive from a start with parallel spins.", "The band gap is indirect, from the zone-boundary point k = (0.5, 0, 0) to a point near k = (0.19, 0.12, 0.08). At their nearest, the two edges' k-points lie 0.23 Å⁻¹ apart. The least direct gap lies at a point near k = (0.45, 0.11, 0.04). Here k is in the reciprocal axes of the conventional cell."]}, "run_times": {"relaxation_and_ground_state": ["The learned potential PET-MAD, first guess at the structure, which DFT may not use (36 atoms): 17 s on 4 vCPUs (AMD EPYC).", "r²SCAN single point, 2 runs (36 atoms): 9 s (48 k-points) and 19 s (12 k-points, spin-polarised) on 16 vCPUs.", "r²SCAN relaxation (36 atoms, 12 k-points, 7 steps): 21 s on 16 vCPUs (Intel Xeon).", "r²SCAN single point with band energies, 3 runs (36 atoms, 18 k-points): from 19 s to 42 s (both of those: bands at 60 k-points) on 16 vCPUs, summing to 84 s.", "Together these used 37 vCPU-minutes."]}}